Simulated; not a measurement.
{"formula": "TlMnFe2Cl8", "space_group": "P1", "property": "relaxed structure and formation energy", "method": {"name": "r²SCAN+U+rVV10 (U = 1.7 eV on Mn and 2.5 eV on Fe)", "program": "our DFT code", "known_error": "On oxides and halides with a U in our tests, it missed measured formation enthalpies by 0.03 eV per atom and volumes by 2% on average. Its competing phases and elements may have used any of our builds. Put on one zero, their energies agreed within 0.13 meV per atom in nine of ten, but about one magnetic run in fifty ended in another state."}, "notes": ["A learned potential took the relaxation's first steps, and DFT finished it. No distortion of lower symmetry was looked for, except any that an order of spins or orbitals brings, so the crystal may be unstable against one.", "The values with spin–orbit coupling rest on a further run, with no atom moved and the spins started along c. All the others leave it out. In our tests on six compounds, our DFT code and VASP differed by 0.01 eV per atom on average in the coupling's effect on the formation energy.", "The hull is built from a list of measured and predicted phases of these elements, in the same method. Most of those were relaxed by a learned potential and then loosely by DFT, which in a few left the potential's cell as it was.", "The energies of the metals with a U, and of O₂, F₂ and Cl₂, each have a shift that is fitted to measured formation enthalpies.", "A label such as Fe1 counts that element's sites, in the structure's order.", "The formation energy is relative to hcp Tl, Mn's fitted energy, Fe's fitted energy and Cl₂'s fitted energy.", "Our list of phases has no other structure of this formula, so none was compared.", "In our tests on five chlorides and bromides, the gap in r²SCAN with a U was up to 1.5 eV too narrow.", "r²SCAN+U+rVV10 can choose the wrong magnetic order, or give one to a crystal that really has none.", "With a U, an order of the d orbitals can distort a crystal far more than it really does."], "caution": "Some of these results are doubtful; see the notes after them.", "structure": {"cell": {"a": 6.14, "b": 6.144, "c": 9.034, "alpha": 82.67, "beta": 83.17, "gamma": 70.56}, "sites": [["Tl", "1a", 0, 0, 0], ["Mn", "1a", 0.0007, 0.9652, 0.4764], ["Fe", "1a", 0.3689, 0.3352, 0.2689], ["Fe", "1a", 0.5983, 0.5602, 0.7008], ["Cl", "1a", 0.2132, 0.6867, 0.6964], ["Cl", "1a", 0.238, 0.2056, 0.5011], ["Cl", "1a", 0.2646, 0.7423, 0.2797], ["Cl", "1a", 0.3324, 0.2648, 0.0356], ["Cl", "1a", 0.6959, 0.6328, 0.9085], ["Cl", "1a", 0.7155, 0.1765, 0.691], ["Cl", "1a", 0.7447, 0.7135, 0.4927], ["Cl", "1a", 0.7762, 0.2437, 0.2828]], "relaxed_in": "r²SCAN+U+rVV10 (U = 1.7 eV on Mn and 2.5 eV on Fe)", "before_relaxation": {"source": "a calculated one from the Alexandria database", "space_group": "C2/m", "cell": {"a": 10.533, "b": 7.224, "c": 9.318, "beta": 94.8}, "sites": [["Tl", "2a", 0, 0, 0], ["Mn", "2c", 0, 0, 0.5], ["Fe", "4i", 0.3765, 0, 0.7099], ["Cl", "4i", 0.2403, 0, 0.5104], ["Cl", "4i", 0.3012, 0, 0.9233], ["Cl", "8j", 0.0073, 0.2464, 0.7014]]}}, "values": {"formation_energy_eV_per_atom": -1.214, "energy_above_hull_meV_per_atom": 59, "band_gap_eV": 0.97, "gap_is_direct": false, "least_direct_gap_eV": 0.98, "density_g_per_cm3": 3.42, "volume_Å3_per_atom": 26.47, "magnetic_order": "ferrimagnetic", "kind_of_order_is_decided_in_this_method": false, "net_moment_μB_per_formula_unit": 4.0, "formation_energy_with_spin_orbit_eV_per_atom": -1.198, "band_gap_with_spin_orbit_eV": 0.96, "dimensions_of_bonding": 3, "is_polar": true, "nearest_neighbours_Å": {"Fe–Cl": 2.18, "Mn–Cl": 2.44, "Tl–Cl": 3.07}, "neighbours": {"Tl": "6 Cl at 3.07 to 3.59 Å [1 more Cl at 3.74 Å]", "Mn": "6 Cl at 2.44 to 2.62 Å [MnCl₆ octahedron, angles 84 to 95°]", "Fe1": "4 Cl at 2.26 to 2.39 Å [FeCl₄, with angles of 97 to 132°]", "Fe2": "4 Cl (1 at 2.18, 1 at 2.22 and 2 at 2.23 Å) [FeCl₄ tetrahedron, angles 107 to 115°]", "Cl1, Cl3, Cl6 and Cl8": "1 Fe at 2.23 to 2.39 Å, 1 Mn at 2.47 to 2.62 Å (Fe–Cl–Mn 123 to 126°) and 1 Tl at 3.07 to 3.43 Å", "Cl2 and Cl7": "1 Fe at 2.22 to 2.30 Å and 1 Mn at 2.44 to 2.53 Å (Fe–Cl–Mn 110 to 127°)", "Cl4": "1 Fe at 2.26 Å and 1 Tl at 3.07 Å (Fe–Cl–Tl 118°)", "Cl5": "1 Fe at 2.18 Å and 1 Tl at 3.59 Å (Fe–Cl–Tl 134°)"}, "shortest_distances_of_other_pairs_Å": {"Mn–Fe": 3.89}, "lowest_mixture_of_other_formulas": [{"formula": "TlFeCl3", "space_group": "Pnma", "share_of_atoms": 0.417, "formation_energy_eV_per_atom": -1.23, "structure_is_by_analogy": true}, {"formula": "FeCl3", "space_group": "R-3", "share_of_atoms": 0.333, "formation_energy_eV_per_atom": -1.054, "structure_is_from": "the Materials Project"}, {"formula": "MnCl2", "space_group": "R-3m", "share_of_atoms": 0.25, "formation_energy_eV_per_atom": -1.635, "structure_is_from": "the Materials Project"}], "energy_above_that_mixture_meV_per_atom": 59}, "notes_on_the_results": {"notes": ["The crystal's relaxation began in space group C2/m with 12 atoms in the primitive cell, and didn't keep that symmetry.", "Through its 6 Cl, Tl shares edges with 2 Mn, and corners with 6 Fe. Through its 6 Cl, Mn shares edges with 2 Tl, and corners with 6 Fe. Through its 4 Cl, each Fe shares corners with 3 Tl and 3 Mn.", "The magnetic order is undecided, since the lowest states are too close to rank with confidence.", "Occupations of the d shells' natural orbitals, out of 1 for each spin, with U = 2.5 eV on Fe and 1.7 eV on Mn: Mn, majority 1.00 × 3, 0.99, 0.98 and minority 0.11, 0.10, 0.03 × 3; Fe2, majority 1.00 × 4, 0.99 and minority 0.25, 0.24, 0.23, 0.14, 0.13; Fe1, majority 1.00 × 4, 0.99 and minority 0.99, 0.12, 0.08, 0.06, 0.05.", "The electrons with a U may settle in several states, and this is the lowest that a search found in this cell. The orbitals with a U have less symmetry than the starting structure, and the atoms were free to follow.", "The band gap is indirect, from the zone-boundary point k = (0, 0.5, 0.5) to a point near k = (0.3, −0.37, 0.45). Both edges of the gap belong to the minority spin. The least direct gap within one spin lies at the zone-boundary point k = (0, 0.5, 0.5). Here k is in the reciprocal axes of the conventional cell."]}, "run_times": {"relaxation_and_ground_state": ["The learned potential PET-OMat, first guess at the structure, which DFT may not use (12 atoms): 12 s on 4 vCPUs (Intel Xeon).", "Our DFT code, r²SCAN+U+rVV10 single point, 7 runs (12 atoms, spin-polarised): from 22 s (18 k-points, light settings) to 51 s (30 k-points) on 4 vCPUs (Intel Xeon), summing to 4.0 min.", "Our DFT code, r²SCAN+U+rVV10 single point, 59 runs (spin-polarised, light settings): from 7 s (12 atoms, 100 k-points) to 2.2 min (24 atoms, 64 k-points) on 16 vCPUs, summing to 21 min.", "Our DFT code, r²SCAN+U+rVV10 search for the lowest filling of the orbitals, 3 runs (12 atoms, spin-polarised, light settings): from 66 s (8 k-points) to 5.3 min (9 k-points) on 4 vCPUs (Intel Xeon), summing to 8.5 min.", "Our DFT code, r²SCAN+U+rVV10 relaxation, 18 runs (spin-polarised): from 20 s (12 atoms, 300 k-points, 2 steps) to 5.2 min (12 atoms, 72 k-points, 14 steps) on 16 vCPUs, summing to 25 min.", "Our DFT code, r²SCAN+U+rVV10 single point (12 atoms, 96 k-points, spin-polarised, light settings): 4.6 min on 16 vCPUs (Intel Xeon).", "Our DFT code, r²SCAN+U+rVV10 single point with band energies, 3 runs (12 atoms, spin-polarised): from 22 s (48 k-points, bands at 20 k-points) to 51 s (140 k-points, bands at 242 k-points) on 16 vCPUs, summing to 2.0 min.", "Our DFT code, r²SCAN+U+rVV10+SOC single point with band energies (12 atoms, 48 k-points, bands at 20 k-points): 1.9 min on 16 vCPUs (Intel Xeon).", "Together these used 15 vCPU-hours."]}}